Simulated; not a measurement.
{"formula": "RbRhTeO6", "space_group": "P312", "property": "magnetic ordering temperature, exchange couplings and magnons", "method": {"name": "r²SCAN fit to collinear orders' energies, with a classical Monte Carlo", "program": "The DFT code and UppASD 6.0.2", "known_error": "On insulators in our tests, it came within a quarter of the measured ordering temperature for 8 of 17, and was mostly too high."}, "notes": ["These values belong to the calculated collinear order, which may well not be the real one, and another order would have others.", "The couplings are from the energies of collinear orders, with the relaxed crystal held. 16 runs were made, in cells of up to 36 atoms. The k-meshes have 36 to 75 points.", "The Curie–Weiss temperature is much rougher than an ordering temperature, and can have the wrong sign where couplings compete.", "A coupling's neighbours are the number of such pairs that an atom of its first site has, on average.", "With the same couplings, quantum spins S would have mean-field and Curie–Weiss temperatures (S + 1)/S times as large as these classical ones.", "The values leave out spin–orbit coupling.", "The remaining notes are on the crystal's structure and ground state.", "The magnetic orders were compared without spin–orbit coupling, which is strong on Rh, and can change which is lowest.", "r²SCAN can choose the wrong magnetic order, or give one to a crystal that really has none."], "caution": "Some of these results are doubtful; see the notes after them.", "values": {"neel_temperature_K": null, "mean_field_temperature_K": null, "curie_weiss_temperature_K": -16, "model_keeps_the_order": null, "magnon_bandwidth_meV": null, "mean_spins_with_what_they_induce_μB": {"Rh": 2.0}, "chief_couplings": [{"pair": "Rh–Rh", "distance_Å": 5.2, "neighbours": 6, "spins": "67% opposed", "J_meV": -0.51}, {"pair": "Rh–Rh", "distance_Å": 8.22, "neighbours": 6, "spins": "67% opposed", "J_meV": -0.07}, {"pair": "Rh–Rh", "distance_Å": 9.01, "neighbours": 6, "spins": "67% opposed", "J_meV": -0.1}]}, "structure": {"cell": {"a": 5.2, "c": 6.361}, "sites": [["Rb", "1a", 0, 0, 0], ["Rh", "1d", "1/3", "2/3", 0.5], ["Te", "1f", "2/3", "1/3", 0.5], ["O", "6l", 0.3897, 0.0018, 0.6734]], "relaxed_in": "r²SCAN", "starting_structure": "a calculated one from the Alexandria database"}, "ground_state": {"method": "r²SCAN", "program": "dft", "energy_above_hull_meV_per_atom": 50, "magnetic_order": "antiferromagnetic"}, "notes_on_the_results": {"notes": ["They are fitted to E = −Σ J e·e over pairs of unit vectors, so a positive J favours parallel spins. There are 5 couplings, out to 9.0 Å, which take in those of longer bonds. Of the couplings, 2 are too small to tell from none, and taken as none. The fit misses the energies by 0.09 meV per spin, where those energies span 2.8 meV per spin. So large a misfit could hide weak couplings that matter, so the results are rough.", "All of one atom's couplings add up to: Rh +1.36 meV. In such a sum each counts as positive where it favours this order. In the model, parallel spins lie 2.7 meV per spin above this order, with the structure held.", "Cooled in UppASD, the model ends in a spiral or canted state, 0.01 meV per spin below this order. That gain is 1.3% of the cooled state's energy. In that state the Rh–Rh pairs at 5.20 Å that are parallel in this order have a mean cosine of +0.77, and the Rh–Rh pairs at 9.01 Å that are opposed in this order have a mean cosine of −0.50. The gain is under twice what the fit misses its own energies by, so it doesn't show which state is really lower.", "In a classical Monte Carlo (UppASD) the cooled state orders at 1.8 K, against 5.3 K in mean field. Since that state isn't the collinear order that was calculated, neither of its temperatures is given as a value.", "The remaining notes are on the crystal's structure and ground state.", "Without a U, the gap in r²SCAN of a compound with moments on an open d shell can be several times too narrow."]}, "run_times": {"this_property": ["r²SCAN single point, 14 runs (spin-polarised): from 11 s (18 atoms, 72 k-points) to 41 s (36 atoms, 36 k-points) on 16 vCPUs, summing to 6.1 min.", "r²SCAN single point, 2 runs (18 atoms, 75 k-points, spin-polarised): 11 to 12 s each on 4 vCPUs (AMD EPYC).", "UppASD, classical Heisenberg Monte Carlo temperature scan with the model's ground state (2 spins and 18 couplings per cell, supercells of some thousands of spins): 1.8 min on 16 vCPUs (AMD EPYC).", "Together these used 2.1 vCPU-hours."]}}